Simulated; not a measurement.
{"formula": "InSbO3", "space_group": "R3m", "property": "effective masses", "method": {"name": "r²SCAN without spin–orbit coupling or phonons, as the bare bands' conductivity masses, averaged over each edge's carriers at 300 K", "program": "The DFT code and BoltzTraP2 26.3.1", "known_error": "In our tests against HSE06 with spin–orbit coupling, r²SCAN's mean masses were 8% off for the electrons of 12 semiconductors and 13% off for the holes of nine, which were mostly too light."}, "notes": ["A carrier's mass is the harmonic mean over directions.", "The distance to the next band is the least at one k-point, among the states within 0.1 eV of the edge.", "Coordinates of k are in the reciprocal axes of the conventional cell.", "The remaining notes are on the crystal's structure and ground state.", "The gap in r²SCAN is typically 20 to 30% too narrow, by our tests."], "structure": {"cell": {"a": 5.961, "c": 7.694}, "sites": [["In", "3a", 0, 0, 0], ["Sb", "3a", 0, 0, 0.3898], ["O", "9b", 0.1853, 0.8147, 0.8895]], "relaxed_in": "r²SCAN", "starting_structure": "a calculated one from the Open Quantum Materials Database"}, "values": {"electron_mass_mₑ": 0.49, "electron_masses_by_direction_mₑ": {"in the ab plane": 0.45, "along c": 0.6}, "electron_density_of_states_mass_mₑ": 0.48, "effective_density_of_conduction_states_at_300_K_per_cm3": 8.5e+18, "conduction_bottom_at": "Γ", "distance_to_the_next_conduction_band_eV": 1.7, "hole_mass_mₑ": 2.2, "hole_masses_by_direction_mₑ": {"in the ab plane": 2.0, "along c": 2.8}, "hole_density_of_states_mass_mₑ": 7.3, "effective_density_of_valence_states_at_300_K_per_cm3": 4.9e+20, "valence_top_at": "near k = (0.36, 0.35, 0)", "distance_to_the_next_valence_band_eV": 0.26}, "ground_state": {"method": "r²SCAN", "program": "dft", "energy_above_hull_meV_per_atom": 78, "magnetic_order": "none"}, "run_times": {"this_property": ["r²SCAN single point with band energies, 6 runs (5 atoms, 108 k-points): from 4 s (bands at 1 k-point) to 20 s (bands at 320 k-points) on 4 vCPUs, summing to 67 s.", "BoltzTraP2, band interpolation and Boltzmann transport (5 atoms, 3 bands, 596 irreducible k-points): 7 s on 4 vCPUs (Intel Xeon).", "Together these used 4.9 vCPU-minutes."]}}